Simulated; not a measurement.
{"formula": "Sr2ScTaO6", "space_group": "C2/m", "property": "infrared spectrum", "method": {"name": "r²SCAN, from the harmonic vibrations at Γ and the Born charges", "program": "dft", "known_error": "In our tests of r²SCAN on 200 measured infrared and Raman lines of 41 crystals, half of the frequencies were within 1.6% and nine in ten within 7%, soft ones worst, but no intensity was compared with a measurement."}, "notes": ["By symmetry, the optical modes are 7Ag + 5Bg, seen in Raman spectra alone; and 6Au + 9Bu, seen in infrared spectra alone.", "Only a few kinds of bond are examined in naming a mode's motion, so it may also stretch others.", "The lines are at their harmonic, transverse frequencies. Stability away from Γ wasn't calculated. Intensities are areas, averaged over directions and for a mole of the formula as it's written. A relative one has the largest as 100, and is null where symmetry forbids the line. Brackets give the direction of the field that is absorbed. Only the main shares of the kinetic energy are given.", "The values leave out spin–orbit coupling.", "The remaining notes are on the crystal's structure and ground state.", "In a wide-gap oxide of Ti, V, Nb, Ta, Mo or W, the gap in r²SCAN is typically 0 to 15% below the measured edge of absorption, by our tests."], "caution": "Some of these results are doubtful; see the notes after them.", "values": {"infrared_active_lines": 15, "strongest_line_cm-1": 235, "its_intensity_km_per_mol": 2401, "total_intensity_km_per_mol": 12633, "highest_polar_longitudinal_frequency_cm-1": 749, "lines": [{"frequency_cm-1": 63, "symmetry": "Bg", "relative_intensity": null, "raman_active": true, "kinetic_energy": "O 85%, Sr 15%"}, {"frequency_cm-1": 66, "symmetry": "Bg", "relative_intensity": null, "raman_active": true, "kinetic_energy": "O 100%"}, {"frequency_cm-1": 111, "symmetry": "Au (∥ b)", "relative_intensity": 27, "raman_active": false, "kinetic_energy": "Sr 57%, O 32%"}, {"frequency_cm-1": 130, "symmetry": "Bg", "relative_intensity": null, "raman_active": true, "kinetic_energy": "Sr 83%, O 17%"}, {"frequency_cm-1": 132, "symmetry": "Ag", "relative_intensity": null, "raman_active": true, "kinetic_energy": "Sr 99%"}, {"frequency_cm-1": 133, "symmetry": "Bu (⊥ b)", "relative_intensity": 20, "raman_active": false, "kinetic_energy": "Sr 63%, O 20%, Ta 16%"}, {"frequency_cm-1": 144, "symmetry": "Ag", "relative_intensity": null, "raman_active": true, "kinetic_energy": "Sr 92%"}, {"frequency_cm-1": 157, "symmetry": "Bu (⊥ b)", "relative_intensity": 8, "raman_active": false, "kinetic_energy": "Sr 63%, Ta 24%"}, {"frequency_cm-1": 210, "symmetry": "Au (∥ b)", "relative_intensity": 10, "raman_active": false, "kinetic_energy": "O 78%"}, {"frequency_cm-1": 217, "symmetry": "Ag", "relative_intensity": null, "raman_active": true, "kinetic_energy": "O 92%"}, {"frequency_cm-1": 222, "symmetry": "Bu (⊥ b)", "relative_intensity": 88, "raman_active": false, "kinetic_energy": "O 56%, Ta 27%, Sc 16%"}, {"frequency_cm-1": 231, "symmetry": "Au (∥ b)", "relative_intensity": 69, "raman_active": false, "kinetic_energy": "O 73%, Ta 19%"}, {"frequency_cm-1": 235, "symmetry": "Bu (⊥ b)", "relative_intensity": 100, "raman_active": false, "kinetic_energy": "O 67%, Ta 20%"}, {"frequency_cm-1": 240, "symmetry": "Au (∥ b)", "relative_intensity": 4, "raman_active": false, "kinetic_energy": "O 97%"}, {"frequency_cm-1": 291, "symmetry": "Bu (⊥ b)", "relative_intensity": 4, "raman_active": false, "kinetic_energy": "O 88%"}, {"frequency_cm-1": 334, "symmetry": "Au (∥ b)", "relative_intensity": 6, "raman_active": false, "kinetic_energy": "Sc 80%, Ta 18%"}, {"frequency_cm-1": 340, "symmetry": "Bu (⊥ b)", "relative_intensity": 17, "raman_active": false, "kinetic_energy": "Sc 70%, Ta 18%"}, {"frequency_cm-1": 344, "symmetry": "Bu (⊥ b)", "relative_intensity": 12, "raman_active": false, "kinetic_energy": "Sc 70%, Ta 18%"}, {"frequency_cm-1": 409, "symmetry": "Bg", "relative_intensity": null, "raman_active": true, "kinetic_energy": "O 99%"}, {"frequency_cm-1": 420, "symmetry": "Ag", "relative_intensity": null, "raman_active": true, "kinetic_energy": "O 99%"}, {"frequency_cm-1": 435, "symmetry": "Ag", "relative_intensity": null, "raman_active": true, "kinetic_energy": "O 100%"}, {"frequency_cm-1": 547, "symmetry": "Bu (⊥ b)", "relative_intensity": 53, "raman_active": false, "kinetic_energy": "O 99%", "motion": "stretches Ta–O and Sc–O"}, {"frequency_cm-1": 547, "symmetry": "Au (∥ b)", "relative_intensity": 58, "raman_active": false, "kinetic_energy": "O 99%", "motion": "stretches Ta–O and Sc–O"}, {"frequency_cm-1": 568, "symmetry": "Bu (⊥ b)", "relative_intensity": 50, "raman_active": false, "kinetic_energy": "O 99%", "motion": "stretches Ta–O and Sc–O"}, {"frequency_cm-1": 582, "symmetry": "Ag", "relative_intensity": null, "raman_active": true, "kinetic_energy": "O 100%", "motion": "stretches Ta–O and Sc–O"}, {"frequency_cm-1": 582, "symmetry": "Bg", "relative_intensity": null, "raman_active": true, "kinetic_energy": "O 100%", "motion": "stretches Ta–O and Sc–O"}, {"frequency_cm-1": 838, "symmetry": "Ag", "relative_intensity": null, "raman_active": true, "kinetic_energy": "O 100%", "motion": "stretches Ta–O and Sc–O"}]}, "structure": {"cell": {"a": 9.852, "b": 5.699, "c": 5.729, "beta": 125.45}, "sites": [["Sr", "4i", 0.2498, 0, 0.744], ["Sc", "2a", 0, 0, 0], ["Ta", "2d", 0, 0.5, 0.5], ["O", "4i", 0.257, 0, 0.1916], ["O", "8j", 0.035, 0.2557, 0.2923]], "relaxed_in": "r²SCAN", "starting_structure": "a calculated one from the Alexandria database"}, "ground_state": {"method": "r²SCAN", "program": "dft", "energy_above_hull_meV_per_atom": 0, "magnetic_order": "none"}, "notes_on_the_results": {"notes": ["The second strongest line, at 222 cm⁻¹, is 88% as strong as the strongest, so a small error could make them change places.", "The Born charges, as means over directions and each element's atoms, are 2.50 for Sr, 4.71 for Sc, 6.79 for Ta and −2.75 for O. A line's dipole needn't follow from the mean Born charges, since their principal values run from −4.53 to −1.78 for O."]}, "run_times": {"this_property": ["r²SCAN DFPT Γ-point phonons, permittivity and Born charges with their ground state (10 atoms, 4×4×4 k-mesh, further k-points of its own for the field's response): 18 s on 16 vCPUs (AMD EPYC)."]}}